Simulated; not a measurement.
{"subject": "Segregation of Ag to the coincidence interface of Rh(111) with Ta-terminated WC-type TaN(0001)", "series": ["Guests at the coincidence interface of Rh(111) with Ta-terminated WC-type TaN(0001), in which the guest changes", "Ag at the interfaces of Rh (fcc), in which the other material or the faces that meet changes"], "method": "Plane-wave PAW r²SCAN, at a cutoff of 510 eV, with no spin–orbit coupling, zero-point energy or entropy. The periodic cell has 187 sites and one guest for every 1.00 nm² of the interface, 10.7 Å from its images. Its size is fixed, and its second interface, whose atoms are held, is 13.3 Å away across the Rh. The learned potential PET-MAD proposed forms at the interface from 27 starts. r²SCAN relaxed 7 of those forms, mostly the likeliest to be lowest. The perfect crystal, in a cell of 108 sites, was searched likewise. The starts had the guest both on sites and in holes, and an atom that it replaces goes to the perfect crystal. A guest beside a vacancy wasn't tried, and a large one may lie lower there. Nor was it tried on the sites of the TaN or inside that, where it may lie lower. Relaxations ran to 0.015 eV/Å, looser than the program's default, on 4 k-points with a Gaussian smearing of 0.25 eV. Each energy is a single point on 25 k-points, at a smearing of 0.15 eV, with a search for lower electronic states, extrapolated to no smearing. In those the program solves a few k-points and interpolates to the rest, which isn't its default, and the search's trials take a coarser mesh. The other cells' meshes are about as dense. The other methods are such single points on r²SCAN's lowest structures, scaled to their own volume of Rh: PBEsol (480 eV, lengths × 0.9943) and RPBE (480 eV, lengths × 1.0142). Neighbours are an element's atoms up to 1.25 times as far as its nearest. A segregation energy is a form's energy less that of the guest's lowest form in the perfect crystal, so a negative one means that the interface binds it. Whether the guest would dissolve or precipitate isn't tested.", "known_errors": "In our tests on 6 cases at interfaces, twice the area moved the lowest segregation energy by 0.04 eV on average (8% of the mean size, and at most 0.11 eV), and the change in the work of separation by 0.07 eV on average (8% of the mean size, and at most 0.18 eV). Harder searches on other potentials found a form over 0.05 eV lower, in the bulk or at the interface, in none of 20 random cases, and on the faces in 4 of 20. None of those tests had a compound wire or SiO2. ", "lab_check": "Too few measurements could be compared to pass or fail our segregation energies at interfaces. Against the only one, a loosely measured enthalpy at Al's interface with Al₂O₃, r²SCAN bound the guest too weakly, by 57% of the measured size.", "clean_interface": {"method": "r²SCAN", "surface_cells_of_wire_and_partner": [16, 13], "angle_between_their_shortest_lattice_vectors_deg": 13.9, "wire_strain_percent": 0, "partner_principal_strains_percent": [1.5, 1.5], "wire_thickness_A": 13.3, "partner_thickness_A": 10.9, "wire_atoms_in_a_full_layer": 16, "wire_atoms_added_at_the_interface": 0, "wires_outer_layers": [{"atoms": 16, "spacing_from_the_partners_first_layer_A": 2.23}], "pairs_across_the_interface": {"Rh-N": {"shortest_A": 3.6}, "Rh-Ta": {"shortest_A": 2.46, "within_3.74_A": {"pairs_per_nm2": 54.0, "mean_A": 2.97}}}, "work_of_separation_J_m2": 5.8, "work_of_parting_one_layer_within_the_wire_J_m2": 3.48, "found_by": "learned potentials' searches over translations and the number of the wire's atoms, with the lowest forms relaxed in r²SCAN. The orientation and termination were chosen, and the interface was kept sharp."}, "in_the_perfect_crystal": [{"form": "in place of Rh", "r²SCAN": {"site_without_the_guest": {"neighbours": "12 Rh at a mean 2.69 Å", "Voronoi_volume_A3": 13.7}, "guest_to_neighbours_A": {"Rh": [2.73, 2.73, 2.73, 2.73, 2.73, 2.73, 2.73, 2.73, 2.73, 2.73, 2.73, 2.73]}, "guest_Voronoi_volume_A3": 14.4, "largest_move_of_the_host_A": 0.04, "guest_Bader_charge_e": 0.06, "guest_Hirshfeld_moment_muB": 0.0}, "PBEsol": {"guest_Hirshfeld_moment_muB": 0.0}, "RPBE": {"guest_Hirshfeld_moment_muB": 0.0}}], "at_the_interface": [{"form": "in place of Rh, 3.3 Å from the plane", "such_places_per_nm2": 3.0, "r²SCAN": {"site_without_the_guest": {"neighbours": "12 Rh at a mean 2.71 Å", "Voronoi_volume_A3": 14.1}, "guest_to_neighbours_A": {"Rh": [2.71, 2.72, 2.74, 2.74, 2.75, 2.76, 2.78, 2.78, 2.79, 2.79, 2.8, 2.81]}, "guest_Voronoi_volume_A3": 14.9, "largest_move_of_the_host_A": 0.11, "guest_Bader_charge_e": 0.04, "guest_Hirshfeld_moment_muB": 0.0, "segregation_energy_eV": -0.38}, "PBEsol": {"guest_Hirshfeld_moment_muB": 0.0}, "RPBE": {"guest_Hirshfeld_moment_muB": 0.0}}, {"form": "in place of Rh, 3.4 Å from the plane", "such_places_per_nm2": 3.0, "r²SCAN": {"site_without_the_guest": {"neighbours": "12 Rh at a mean 2.71 Å", "Voronoi_volume_A3": 14.0}, "guest_to_neighbours_A": {"Rh": [2.69, 2.71, 2.72, 2.73, 2.74, 2.74, 2.75, 2.76, 2.77, 2.78, 2.8, 2.85]}, "guest_Voronoi_volume_A3": 14.7, "largest_move_of_the_host_A": 0.07, "guest_Bader_charge_e": 0.05, "guest_Hirshfeld_moment_muB": 0.0, "segregation_energy_eV": -0.36}}, {"form": "in place of Rh, 3.4 Å from the plane", "such_places_per_nm2": 3.0, "r²SCAN": {"site_without_the_guest": {"neighbours": "12 Rh at a mean 2.71 Å", "Voronoi_volume_A3": 14.0}, "guest_to_neighbours_A": {"Rh": [2.71, 2.72, 2.73, 2.73, 2.73, 2.74, 2.74, 2.77, 2.77, 2.77, 2.78, 2.82]}, "guest_Voronoi_volume_A3": 14.7, "largest_move_of_the_host_A": 0.08, "guest_Bader_charge_e": 0.05, "guest_Hirshfeld_moment_muB": 0.0, "segregation_energy_eV": -0.31}}, {"form": "in place of Rh, 3.4 Å from the plane", "such_places_per_nm2": 1.0, "r²SCAN": {"site_without_the_guest": {"neighbours": "12 Rh at a mean 2.70 Å", "Voronoi_volume_A3": 13.9}, "guest_to_neighbours_A": {"Rh": [2.71, 2.71, 2.71, 2.73, 2.73, 2.73, 2.75, 2.75, 2.75, 2.77, 2.77, 2.77]}, "guest_Voronoi_volume_A3": 14.6, "largest_move_of_the_host_A": 0.06, "guest_Bader_charge_e": 0.05, "guest_Hirshfeld_moment_muB": 0.0, "segregation_energy_eV": -0.29}}, {"form": "in place of Rh, 3.4 Å from the plane", "such_places_per_nm2": 3.0, "r²SCAN": {"site_without_the_guest": {"neighbours": "12 Rh at a mean 2.70 Å", "Voronoi_volume_A3": 13.9}, "guest_to_neighbours_A": {"Rh": [2.69, 2.71, 2.72, 2.72, 2.72, 2.73, 2.73, 2.74, 2.78, 2.78, 2.79, 2.88]}, "guest_Voronoi_volume_A3": 14.7, "largest_move_of_the_host_A": 0.12, "guest_Bader_charge_e": 0.04, "guest_Hirshfeld_moment_muB": 0.0, "segregation_energy_eV": -0.24}}, {"form": "in place of Rh, 3.4 Å from the plane (the tightest site)", "such_places_per_nm2": 3.0, "r²SCAN": {"site_without_the_guest": {"neighbours": "12 Rh at a mean 2.69 Å", "Voronoi_volume_A3": 13.7}, "guest_to_neighbours_A": {"Rh": [2.65, 2.67, 2.7, 2.73, 2.73, 2.73, 2.73, 2.75, 2.76, 2.78, 2.78, 2.79]}, "guest_Voronoi_volume_A3": 14.4, "largest_move_of_the_host_A": 0.14, "guest_Bader_charge_e": 0.05, "guest_Hirshfeld_moment_muB": 0.0, "segregation_energy_eV": -0.23}}, {"form": "in place of Rh, 1.1 Å from the plane (the roomiest site)", "such_places_per_nm2": 3.0, "r²SCAN": {"site_without_the_guest": {"neighbours": "2 Ta at a mean 2.77 Å and 9 Rh at a mean 2.71 Å", "Voronoi_volume_A3": 14.5}, "guest_to_neighbours_A": {"Ta": [2.62, 3.13, 3.18], "Rh": [2.65, 2.66, 2.67, 2.71, 2.73, 2.77, 2.77, 2.78, 2.83]}, "guest_Voronoi_volume_A3": 15.0, "largest_move_of_the_host_A": 0.09, "guest_Bader_charge_e": -0.17, "guest_Hirshfeld_moment_muB": 0.0, "segregation_energy_eV": 0.12}}], "lowest_form": {"segregation_energy_eV": {"r²SCAN": -0.38, "PBEsol": -0.34, "RPBE": -0.37}, "agreement": "The methods agree on the sign. In r²SCAN, PBEsol and RPBE the interface binds the guest. They span 0.04 eV, or 11% of the largest."}, "cohesion": {"method": "The cell is parted between its two materials by 13 Å of vacuum, with a dipole correction, and relaxed. The change in the work of separation is the guest's energy on the faces less that in its lowest form at the interface (Rice and Wang's measure), so a positive one strengthens it and a negative one embrittles it. This is ideal brittle parting, with no plasticity, and it matters only as far as the guest gathers there. r²SCAN relaxed 3 of the potential's forms on the faces. The two materials stay joined at the cell's second interface.", "lab_check": "This sort missed its lab check, of the sign of a guest's effect on adhesion. With the guest in the lowest form that counted on either face, r²SCAN (in some cases r²SCAN+rVV10) had the right sign in 12 of 13 cases where it lowers a measured adhesion, and in 6 of 11 where it raises one (3 of 11 before we found values on oxides' faces unsound, and stopped counting them). With the guest kept on the wire's face those were 9 of 13 and 9 of 11. Most of the measurements are loose, and a bare face can be far more reactive than a real one.", "doubts": ["Some of these results are doubtful; see the notes after them."], "with_the_guest_on_the_face_of_the_wire": {"form": "in place of Rh, 0.4 Å beyond the outermost plane of the face of Rh", "r²SCAN": {"site_without_the_guest": {"neighbours": "9 Rh at a mean 2.68 Å"}, "guest_off_that_site_A": 0.41, "guest_to_neighbours_A": {"Rh": [2.77, 2.77, 2.77, 2.77, 2.77, 2.77, 2.96, 2.97, 2.97]}, "largest_move_of_the_host_A": 0.06, "guest_Bader_charge_e": 0.04, "guest_Hirshfeld_moment_muB": 0.01, "change_in_work_function_eV": -0.03, "segregation_energy_eV": -1.14}, "PBEsol": {"guest_Hirshfeld_moment_muB": 0.0}, "RPBE": {"guest_Hirshfeld_moment_muB": 0.0}, "change_in_work_of_separation_eV_per_guest": {"r²SCAN": -0.77, "PBEsol": -0.79, "RPBE": -0.76}}, "with_the_guest_on_the_face_of_the_other_material": {"form": "added, 2.1 Å beyond the outermost plane of the face of TaN", "r²SCAN": {"guest_to_neighbours_A": {"Ta": [2.79, 2.79, 2.79], "N": [3.6]}, "largest_move_of_the_host_A": 0.05, "guest_Bader_charge_e": -0.39, "guest_Hirshfeld_moment_muB": 0.06, "change_in_work_function_eV": -0.49}, "PBEsol": {"guest_Hirshfeld_moment_muB": 0.0}, "RPBE": {"guest_Hirshfeld_moment_muB": 0.0}}, "notes_on_the_results": {"doubts": ["In r²SCAN, on the faces, the cell without the guest is magnetic, which may be an artefact.", "The clean Rh parts more easily within itself, so this isn't where the joint would break, and its own atoms may also gain by staying on the other face."]}}, "structure": {"about": "The lowest form at the interface, relaxed in r²SCAN, in Å, from the guest outwards. The interface is normal to z.", "cell": [[10.749, 0.0, 0.0], [-5.375, 9.309, 0.0], [-5.375, 3.103, 24.189]], "atoms": "Ag 0.00 0.00 0.00; Rh -2.71 0.03 -0.12; Rh 1.33 2.37 -0.13; Rh 1.37 -2.37 -0.07; Rh 2.74 0.01 -0.07; Rh -1.34 -2.39 -0.11; Rh -0.14 1.55 2.28; Rh 0.01 -1.55 -2.30; Rh -1.39 2.41 -0.09; Rh -1.33 0.80 -2.31; Rh 1.36 0.78 -2.31; Rh -1.30 -0.96 2.28; Rh 1.35 -0.78 2.33; Rh 2.51 1.57 2.20; Rh -2.69 1.59 2.17; Rh 2.67 -1.53 -2.28; Rh -2.65 -1.53 -2.31; Rh 0.07 -3.18 2.20; Rh 0.00 3.11 -2.31; Rh -3.89 -0.81 2.14; Rh 1.21 3.89 2.01; Rh -3.98 -2.31 -0.17; Rh 2.78 -2.97 2.20; Ta 1.01 0.90 4.43; Rh -2.66 -3.22 2.01; Rh 4.03 2.30 -0.12; Rh 4.04 -2.29 -0.12; Rh -4.03 2.34 -0.11; Rh 4.06 -0.67 2.19; Rh 1.33 -3.86 -2.29; Rh -4.02 0.79 -2.30; Rh 4.03 0.77 -2.30; Rh 2.69 3.09 -2.32; Rh -1.34 -3.87 -2.32; Rh -2.69 3.12 -2.30; Rh -1.33 -0.76 -4.50; Rh 0.03 1.55 -4.50; Rh -1.40 4.02 2.14; Rh 1.35 -0.76 -4.51; Ta -1.92 0.26 4.40; Ta 0.11 -1.89 4.43; Rh -5.33 0.01 -0.10; Rh 2.67 4.61 -0.17; Rh 2.65 -4.63 -0.12; Rh -2.68 1.56 -4.46; Ta -1.05 3.03 4.39; Rh 0.01 -3.07 -4.50; Rh 2.70 1.56 -4.50; Ta 2.97 -1.28 4.42; Ta -2.78 -2.57 4.38; Rh -5.34 1.53 2.18; Rh -4.08 3.86 2.19; Rh 4.02 -3.86 -2.32; Rh 5.38 -1.54 -2.32; Ta 1.86 3.77 4.37; Rh -1.32 3.88 -4.49; Rh 4.02 -0.77 -4.50; Rh -2.68 -3.07 -4.51; Rh 2.69 -3.09 -4.49; N -0.69 1.39 5.88; Rh -4.04 -0.77 -4.48; Rh 1.36 3.89 -4.51; N 1.36 -0.76 5.90; N -1.54 -1.44 5.88; Ta -4.01 2.35 4.38; Rh 5.44 -3.01 1.98; Ta -4.91 -0.54 4.38; Rh -5.38 3.10 -2.29; N 2.21 2.11 5.88; Rh 0.00 0.00 -6.71; N -3.61 0.68 5.85; N 0.54 -3.60 5.88; Rh 5.34 -4.61 -0.17; Rh -5.40 4.62 -0.10; Rh -1.29 2.31 -6.65; Rh -5.38 1.56 -4.46; Rh -4.02 3.90 -4.46; Rh -2.73 0.00 -6.66; Rh -1.37 -2.29 -6.70; N 0.14 4.24 5.84; Rh 1.37 -2.32 -6.71; Rh 2.70 0.03 -6.71; Rh 1.40 2.36 -6.70; N 4.24 -0.04 5.87; N -2.76 3.53 5.84; N 3.42 -2.92 5.87; Ta 0.96 0.92 7.29; Ta 5.03 -3.43 4.37; Ta -3.23 5.20 4.38; Ta -1.95 0.20 7.28; Ta 0.12 -1.94 7.29; N -4.45 -2.19 5.84; Rh 5.37 -3.10 -4.51; Ta -1.11 3.06 7.27; Ta 3.02 -1.24 7.28; Rh -4.02 2.34 -6.58; Rh 0.02 -4.58 -6.65; Rh -6.82 3.77 2.15; Rh 6.72 -3.87 -2.35; Rh 4.06 2.39 -6.66; Rh 4.04 -2.36 -6.70; Ta -2.78 -2.66 7.27; Ta -6.88 1.60 4.38; Ta 1.79 3.79 7.27; Rh 5.33 -0.01 -6.65; Rh 2.73 -4.68 -6.66; N -5.66 2.84 5.84; Ta -4.01 2.35 7.26; Ta -4.85 -0.52 7.27; Ta -6.07 4.57 4.38; N -0.71 1.39 8.71; N 1.36 -0.76 8.71; Rh -6.71 3.91 -4.49; N -1.54 -1.47 8.71; Rh -1.39 0.67 -8.92; Rh 0.06 -1.52 -8.98; Rh 1.34 0.75 -8.98; N 2.20 2.12 8.71; N -3.61 0.68 8.71; Rh 0.10 3.00 -8.98; Rh 2.67 -1.50 -8.98; Ta -3.18 5.21 7.27; Ta 5.08 -3.39 7.26; Rh -2.84 -1.47 -8.99; Rh -2.64 2.99 -8.78; N 0.13 4.26 8.71; Rh -4.14 0.84 -8.78; Rh 6.70 -2.33 -6.70; Rh 5.41 -4.66 -6.70; N -2.77 3.54 8.71; Rh -1.26 -3.73 -8.98; N 3.43 -2.91 8.71; Rh 3.97 0.91 -8.92; Rh 1.50 -3.85 -8.92; Rh 2.84 3.24 -8.99; N -4.43 -2.19 8.71; Ta -6.90 1.64 7.27; Ta 0.95 0.92 10.14; Ta 0.12 -1.95 10.14; Ta -1.95 0.20 10.15; Ta -6.08 4.51 7.27; Rh 5.25 -1.54 -8.98; Ta 3.01 -1.24 10.14; Ta -1.11 3.06 10.15; Rh 4.08 -4.04 -8.99; Rh -5.26 3.21 -8.78; N -5.66 2.83 8.70; Ta -2.78 -2.66 10.15; N -6.49 -0.04 8.71; N -7.72 5.00 5.84; Ta -4.01 2.35 10.14; Ta -4.85 -0.52 10.15; Ta -0.69 1.47 -11.16; Ta 1.36 -0.76 -11.18; Ta -1.51 -1.51 -11.16; Rh 8.08 -4.60 -6.70; N -4.84 5.69 8.71; Ta 2.14 2.10 -11.16; N 1.36 -0.76 11.52; N -0.69 1.38 11.54; Ta -3.52 0.65 -11.15; N -1.54 -1.45 11.54; Ta 0.46 -3.65 -11.16; Ta -0.29 5.92 10.15; Ta -3.18 5.21 10.14; Rh 6.73 -3.86 -9.05; N 2.21 2.10 11.54; Ta 4.31 -0.09 -11.16; Ta 3.45 -2.86 -11.16; N -3.61 0.67 11.57; N 0.14 4.24 11.58; Ta -6.90 1.64 10.14; N 3.41 -2.92 11.54; N -2.77 3.53 11.57; Ta 5.01 2.76 -11.15; N -4.46 -2.20 11.58; Ta -6.08 4.50 10.15; N -7.73 4.98 8.71; Ta 2.58 -5.68 -11.15; Ta 6.38 -2.21 -11.18; N -5.67 2.84 11.57; N -6.52 -0.05 11.54; Ta 5.48 -4.99 -11.18; N -4.84 5.71 11.54; Ta -8.97 3.78 10.15; Ta 8.34 -4.38 -11.18; N -7.73 5.00 11.58"}, "run_times": ["relaxations with the learned potential PET-MAD, which propose the guest's sites, 3 runs (108 to 187 atoms): 256 to 336 s each on 16 vCPUs (AMD EPYC, Intel Xeon).", "r²SCAN relaxation, 4 runs (108 to 109 atoms): 135 to 688 s each on 8 vCPUs (AMD EPYC, Intel Xeon).", "r²SCAN single point, with a search for lower electronic states, in the DFT code, 3 runs (108 to 187 atoms): 35 to 117 s each on one H200.", "r²SCAN single point, with a search for lower electronic states, in the DFT code, 8 runs (108 to 187 atoms): 518 to 3,562 s each on 16 vCPUs (AMD EPYC, Intel Xeon).", "PBEsol stresses of the perfect crystal, for its lattice, in the DFT code (1 atoms): 6 s on 16 vCPUs (AMD EPYC).", "PBEsol single point, with a search for lower electronic states, in the DFT code (108 atoms): 241 s on 16 vCPUs (AMD EPYC).", "PBEsol single point, with a search for lower electronic states, in the DFT code, 5 runs (108 to 188 atoms): 25 to 57 s each on one H100.", "RPBE stresses of the perfect crystal, for its lattice, in the DFT code (1 atoms): 5 s on 16 vCPUs (AMD EPYC).", "RPBE single point, with a search for lower electronic states, in the DFT code (108 atoms): 251 s on 16 vCPUs (AMD EPYC).", "RPBE single point, with a search for lower electronic states, in the DFT code, 3 runs (108 to 187 atoms): 24 to 68 s each on one H200.", "r²SCAN relaxation, 2 runs (187 atoms): 17 to 68 s each on one H200.", "r²SCAN relaxation, 8 runs (187 atoms): 393 to 809 s each on 16 vCPUs (AMD EPYC, Intel Xeon, Intel Xeon 6975P-C).", "PBEsol single point, with a search for lower electronic states, in the DFT code, 2 runs (187 atoms): 43 to 46 s each on one H200.", "RPBE single point, with a search for lower electronic states, in the DFT code, 4 runs (187 to 188 atoms): 55 to 70 s each on one H100.", "r²SCAN relaxation, 4 runs (187 to 188 atoms): 70 to 139 s each on one H100.", "r²SCAN single point, with a search for lower electronic states, in the DFT code, 3 runs (187 to 188 atoms): 131 to 152 s each on one H100."]}